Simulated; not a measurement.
{"formula": "PuPt2", "space_group": "Fd-3m", "property": "surface energy and work function", "of": {"face": "(1 0 0)", "terminations": ["2 Pt, with Pu at 0.93 Å beneath it as cut", "Pu, with 2 Pt at 0.99 Å beneath it as cut"]}, "method": {"name": "r²SCAN on a slab", "program": "dft"}, "notes": ["The cut breaks 33.6 Pu–Pt (3.16 to 3.21 Å), 13.4 Pt–Pt (2.72 Å) and 6.7 Pu–Pu (3.29 Å) bonds per nm², for the two new faces together.", "The slab's two sides differ, so its energy and stress are their means, and any pair of numbers is in the order of the terminations.", "The slab is bare and stoichiometric. A learned potential (PET-OMat) chose its cut and starting positions, from which r²SCAN relaxed it, with its middle held.", "The values leave out spin–orbit coupling.", "The remaining notes are on the crystal's structure and ground state.", "A partly filled 5f shell has several states in r²SCAN, and a calculation can end in one that is up to 0.1 eV per atom above the lowest, with another gap and another ranking of the magnetic orders. In our tests, r²SCAN's volumes for metals with moments on plutonium ran from 6% too small to 10% too large.", "The ground state's moments on plutonium are the spins alone, without the orbital moments that spin–orbit coupling brings. The real moments on plutonium, and their order, may be quite different, and in many such metals they vanish.", "DFT can miss strong correlation in the 5f bands of plutonium, so the real states at the Fermi level may be quite different.", "r²SCAN can give a metal moments that are too large, or that the real one lacks, and can choose the wrong order."], "caution": "Some of these results are doubtful; see the notes after them.", "structure": {"origin_choice": 2, "cell": {"a": 7.703}, "sites": [["Pu", "8a", 0.125, 0.125, 0.125], ["Pt", "16d", 0.5, 0.5, 0.5]], "relaxed_in": "r²SCAN", "starting_structure": "a measured one from the Crystallography Open Database", "slab": {"atoms": 24, "thickness_A": 15.4, "surface_cell": {"a": 5.44, "b": 5.47, "gamma": 90.0}}}, "values": {"mean_surface_energy_J_per_m2": null, "work_function_eV": null}, "ground_state": {"method": "r²SCAN", "program": "dft", "energy_above_hull_meV_per_atom": 0, "magnetic_order": "ferromagnetic", "kind_of_order_is_decided_in_this_method": false}, "notes_on_the_results": {"notes": ["The slab, or the cell that it's set against, may not have kept the crystal's state of spins and orbitals. So its figures are unreliable, and none is given as a value.", "The remaining notes are on the crystal's structure and ground state.", "The magnetic order is undecided, since an order that lay near or below parallel spins in rougher runs has no final run on this structure.", "A distortion to a lower symmetry strains the crystal by up to 0.5% and shifts atoms by up to 0.03 Å, which is averaged out in the structure that is given."], "on_the_method": {"known_error": "None applies, since it gives no value."}}, "run_times": {"this_property": ["The learned potential PET-OMat, first guess at the structure, which DFT may not use (12 atoms): 11 s on 4 vCPUs (AMD EPYC).", "The learned potential PET-OMat, screening and relaxations of candidate slabs, 4 runs (at most 96 atoms): from 52 s (1 face) to 3.4 min (7 faces) on 16 vCPUs (AMD EPYC), summing to 6.9 min.", "r²SCAN relaxation in a fixed cell, with its SCF unconverged, 9 runs (spin-polarised, cell with vacuum): from 11 min (24 atoms, 49 k-points) to 4.7 h (60 atoms, 16 k-points) on 16 vCPUs, summing to 16 h.", "r²SCAN relaxation in a fixed cell, with its SCF unconverged (36 atoms, 28 k-points, spin-polarised, cell with vacuum): 76 s on one H100 GPU.", "r²SCAN relaxation in a fixed cell (60 atoms, 16 k-points, spin-polarised, cell with vacuum, 5 steps): 64 min on one H100 GPU.", "r²SCAN relaxation in a fixed cell, 2 runs (spin-polarised, cell with vacuum): 87 min (24 atoms, 49 k-points, 5 steps) and 4.0 h (36 atoms, 28 k-points, 4 steps) on 32 vCPUs (Intel Xeon).", "r²SCAN relaxation in a fixed cell (36 atoms, 28 k-points, spin-polarised, cell with vacuum, 5 steps): 50 min on 16 vCPUs (Intel Xeon).", "r²SCAN single point, with its SCF unconverged, 2 runs (60 atoms, 30 k-points, spin-polarised, cell with vacuum): 83 min to 5.2 h each on 32 vCPUs.", "r²SCAN single point, with its SCF unconverged, 2 runs (36 atoms, 60 k-points, spin-polarised, cell with vacuum): 36 to 94 min each on 16 vCPUs (Intel Xeon).", "r²SCAN single point, out of memory (60 atoms, 30 k-points, spin-polarised, cell with vacuum): 6 s on 32 vCPUs (Intel Xeon).", "r²SCAN relaxation in a fixed cell, out of memory, 3 runs (spin-polarised, cell with vacuum): from 3 s (48 atoms, 25 k-points) to 8 s (60 atoms, 16 k-points) on 32 vCPUs (Intel Xeon), summing to 18 s.", "r²SCAN relaxation in a fixed cell, unfinished (36 atoms, 28 k-points, spin-polarised, cell with vacuum): 5.0 h on 32 vCPUs (Intel Xeon).", "r²SCAN single point, 3 runs (spin-polarised, cell with vacuum): from 1.8 h (24 atoms, 100 k-points) to 2.4 h (36 atoms, 60 k-points) on 32 vCPUs, summing to 6.1 h.", "r²SCAN single point (12 atoms, 900 k-points, spin-polarised): 47 s on one H100 GPU.", "r²SCAN single point, 2 runs (spin-polarised): 5.4 min (12 atoms, 900 k-points) and 38 min (24 atoms, 100 k-points, cell with vacuum) on 16 vCPUs (Intel Xeon).", "Together these used 1050 vCPU-hours and 66 min of an H100.", "These runs were for 8 cuts of its faces together."]}}